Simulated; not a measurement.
{"formula": "Mg3(PO4)2", "space_group": "P2_1/c", "property": "Seebeck coefficient against doping and temperature", "of": {"carriers": "holes"}, "method": {"name": "Boltzmann equation at a constant relaxation time, on HSE06's bands with spin–orbit coupling, as our own script fitted them to its levels and r²SCAN's", "program": "The DFT code and BoltzTraP2 26.3.1", "known_error": "In our only tests with gaps over 1 eV in r²SCAN, on three oxides and TiCoSb, whose gaps reach 2.2 eV, it fell short of all 14 measured coefficients, typically by a third. Our checks add no k-points between the lines that a note describes, so a value can occasionally be off by several times what they show, above all where many bands cross near an edge, as in a supercell."}, "notes": ["Each mass is that of one parabolic band with as many holes and the same conductivity or Seebeck coefficient.", "While one sign of carrier conducts, the coefficient depends on how the relaxation time changes with energy, and not on its length. The second set of values has scattering in proportion to the density of states, which in doped crystals missed measurements by more, nearly always falling short, and sometimes had the wrong sign.", "Doping only moves the Fermi level in the static crystal's bands, which is crude at 10²¹ per cm³. Phonon drag and polarons are left out, and whether the crystal can be so doped or so heated isn't calculated.", "The remaining notes are on the crystal's structure and ground state.", "The gap in r²SCAN is typically 20 to 30% too narrow, by our tests."], "caution": "Some of these results are doubtful; see the notes after them.", "structure": {"cell": {"a": 5.085, "b": 8.208, "c": 8.847, "beta": 120.93}, "sites": [["Mg", "2a", 0, 0, 0], ["Mg", "4e", 0.0119, 0.1435, 0.6077], ["P", "4e", 0.3364, 0.6952, 0.3011], ["O", "4e", 0.1825, 0.6354, 0.7395], ["O", "4e", 0.1922, 0.5753, 0.145], ["O", "4e", 0.26, 0.6449, 0.4417], ["O", "4e", 0.3172, 0.1988, 0.1233]], "relaxed_in": "r²SCAN", "starting_structure": "a measured one from the Crystallography Open Database"}, "values": {"net_doping_per_cm3": [1e+18, 1e+19, 1e+20, 1e+21], "seebeck_coefficient_microvolt_per_K": {"300 K": [777, 578, 380, 185], "600 K": [835, 637, 438, 240], "900 K": [862, 664, 465, 266]}, "seebeck_coefficient_with_scattering_by_density_of_states_microvolt_per_K": {"300 K": [756, 557, 359, 164], "600 K": [813, 614, 416, 218], "900 K": [844, 645, 447, 248]}, "seebeck_coefficient_by_axis_microvolt_per_K": {"best conducting": {"300 K": [782, 583, 385, 188], "600 K": [834, 635, 437, 238], "900 K": [856, 658, 459, 260]}, "second": {"300 K": [737, 538, 340, 150], "600 K": [839, 640, 443, 252], "900 K": [898, 700, 502, 307]}, "third": {"300 K": [768, 569, 372, 183], "600 K": [858, 659, 461, 267], "900 K": [907, 709, 510, 314]}}, "conductivity_over_relaxation_time_1e18_per_ohm_m_s": {"300 K": [0.0043, 0.043, 0.43, 4.0], "600 K": [0.0032, 0.032, 0.32, 3.1], "900 K": [0.0024, 0.024, 0.24, 2.3]}, "conductivity_over_relaxation_time_by_axis_1e18_per_ohm_m_s": {"best conducting": {"300 K": [0.011, 0.11, 1.1, 11], "600 K": [0.0085, 0.085, 0.85, 8.1], "900 K": [0.0063, 0.063, 0.63, 6.0]}, "second": {"300 K": [0.0012, 0.012, 0.12, 0.94], "600 K": [0.00074, 0.0074, 0.073, 0.68], "900 K": [0.00061, 0.0061, 0.061, 0.59]}, "third": {"300 K": [0.0005, 0.005, 0.05, 0.44], "600 K": [0.00039, 0.0039, 0.039, 0.38], "900 K": [0.00034, 0.0034, 0.034, 0.34]}}, "fermi_level_below_the_valence_band_top_eV": {"300 K": [-0.18, -0.12, -0.06, 0.01], "600 K": [-0.41, -0.29, -0.17, -0.05], "900 K": [-0.66, -0.48, -0.3, -0.12]}, "conductivity_mass_in_electron_masses": {"300 K": [6.5, 6.5, 6.5, 7.0], "600 K": [8.8, 8.8, 8.8, 9.2], "900 K": [12, 12, 12, 12]}, "seebeck_mass_in_electron_masses": {"300 K": [9.0, 9.0, 8.9, 8.4], "600 K": [7.0, 7.0, 7.0, 6.7], "900 K": [5.8, 5.8, 5.8, 5.6]}, "highest_power_factor_over_relaxation_time_1e10_W_per_m_K2_s": {"300 K": 14, "600 K": 18, "900 K": 16}, "doping_at_that_power_factor_per_cm3": {"300 K": 1e+21, "600 K": 1e+21, "900 K": 1e+21}, "seebeck_coefficient_at_that_power_factor_microvolt_per_K": {"300 K": 185, "600 K": 240, "900 K": 266}, "gap_of_these_bands_eV": 7.12}, "ground_state": {"method": "r²SCAN", "program": "dft", "energy_above_hull_meV_per_atom": 0, "magnetic_order": "none"}, "notes_on_the_results": {"notes": ["The holes are so heavy that they may hop rather than move in bands, which the calculation assumes.", "The bands are r²SCAN's, corrected by a fit to HSE06's own levels at 37 k-points. Near the edges the fit misses a point that is left out of it by about 1 meV, on average.", "The bands have a gap of 7.12 eV, against a gap of 5.94 eV in r²SCAN with spin–orbit coupling.", "Within 0.3 eV of their top, the valence bands have maxima at the zone-boundary point k = (0, 0, 0.5) (one valley, shared by 2 bands), at the zone-boundary point k = (0, 0.5, 0.5) (one valley, 0.10 eV lower), at the zone-boundary point k = (0.5, 0, −0.5) (one valley, 0.18 eV lower) and at Γ (one valley, 0.24 eV lower). Here k is in the reciprocal axes of the conventional cell. Valleys with a barrier of under 15 meV between them count as one. Where two bands cross, the interpolation can make the crossing look like a valley.", "The sums count the calculated bands' states within 1.2 eV of the band edges, with BoltzTraP2's limit on the Fermi function's argument (fd._FD_XMAX) set to 60. For the second set, our script finds the mean squared velocity at each energy in bins of 0.005 meV, on up to eight randomly shifted k-meshes.", "BoltzTraP2 interpolated the bands from 521 k-points that symmetry leaves distinct, and misses further points near the edges by about 1 meV. The crystal's lattice planes lie up to 8.2 Å apart, so each k-point near a band edge was put on a line of 16 across the zone, at right angles to those planes. As a check, the sums were repeated with lines of half as many, and with a Fourier series that is smoother from one line to the next, each time with other random shifts. That changes the given tables of Seebeck coefficients and conductivities by 5% or less, with a coefficient's size taken as at least 86 μV/K and at most 500.", "The values without an axis are for grains of all orientations side by side. In so low a symmetry the axes are the conductivity's principal ones, which are found anew at each doping and temperature. It can conduct under 5% as well along the third as it does at best, so the coefficient there is of little use.", "The highest power factor is sought among the dopings of 10¹⁷ to 10²¹ per cm³ that give the coefficient the carriers' own sign, and leave the Fermi level within 0.5 eV of the gap. At 300, 600 and 900 K it is still rising at one of those limits."]}, "run_times": {"this_property": ["r²SCAN+SOC single point with band energies, 9 runs (26 atoms, 36 k-points): from 17 s (bands at 7 k-points) to 2.0 min (bands at 91 k-points) on 16 vCPUs, summing to 9.1 min.", "Gaussian-process model of a hybrid's correction to the bands, 3 runs: 1 to 2 s each on 4 vCPUs (Intel Xeon), summing to 5 s.", "HSE06+SOC single point with band energies, 3 runs (26 atoms, 12 k-points, light settings): from 70 s (bands at 9 k-points) to 2.0 min (bands at 12 k-points) on 32 vCPUs, summing to 4.8 min.", "BoltzTraP2, band interpolation and Boltzmann transport, 3 runs (26 atoms, 14 bands): from 21 s to 29 s (both of those: 521 irreducible k-points) on 4 vCPUs (AMD EPYC), summing to 76 s.", "BoltzTraP2, band interpolation and search for valleys (26 atoms, 14 bands, 163 irreducible k-points): 4 s on 4 vCPUs (AMD EPYC).", "Together these used 5.1 vCPU-hours."]}}